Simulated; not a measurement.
{"formula": "CaIn2As2", "space_group": "R-3m", "property": "dielectric response", "method": {"name": "r²SCAN perturbation theory for the field, and r²SCAN+rVV10 finite displacements for the vibrations, at 0 K", "program": "dft", "known_error": "In our tests against measurements, in r²SCAN, electronic permittivities were typically 5% off (81 crystals)."}, "caution": "The crystal's structure or ground state is in some doubt; see the notes after the results.", "structure": {"cell": {"a": 4.161, "c": 26.511}, "sites": [["Ca", "3a", 0, 0, 0], ["In", "6c", 0, 0, 0.4476], ["As", "6c", 0, 0, 0.265]], "relaxed_in": "r²SCAN+rVV10", "starting_structure": "a calculated one from the Alexandria database"}, "values": {"static_permittivity": null, "electronic_permittivity": null, "ionic_permittivity": null, "refractive_index": null, "principal_refractive_indices": null, "birefringence": null, "reflectance_below_the_gap": null, "electronic_polarisability_Å3_per_formula_unit": null, "static_permittivity_tensor": null, "electronic_permittivity_tensor": null, "born_charges_e": null, "infrared_active_frequencies_cm-1": null, "permittivity_that_each_adds": null, "other_optical_frequencies_cm-1": null, "highest_polar_longitudinal_frequency_cm-1": null}, "ground_state": {"method": "r²SCAN+rVV10", "program": "dft", "energy_above_hull_meV_per_atom": 0, "magnetic_order": "none"}, "notes_on_the_results": {"notes": ["The numbers that follow are only as calculated, and are too unsure to count as results. In r²SCAN+rVV10 the least direct gap is only 0.30 eV, just under our limit of 0.3 eV, below which the response to a field may not be converged.", "Electronic permittivity ε∞, with the ions held: 11.20 in the plane of a and b and 13.82 along c, with a mean of 12.08. Well below the gap and above the vibrations, the mean gives a refractive index of 3.475, and the birefringence is 0.370, with the higher index for a field along c. The least direct gap is only 0.30 eV in r²SCAN+rVV10, whose gaps are usually too narrow, so the electronic permittivity and the figures that grow with it may be too large. In our tests r²SCAN's ε∞ was 7% above measurement in GaAs, but 29% in Cu₂O, whose band edge has d states.", "Born charges in e, as means over directions: Ca +2.85 (principal values +2.39, +2.39 and +3.77), In +2.07 (principal values +1.47, +2.37 and +2.37), As −3.50.", "Static permittivity, with the ions free and the cell held: 17.4 in the plane of a and b and 22.6 along c, with a mean of 19.1. Of the 7.03 that the ions add to the mean permittivity, 4.10 comes from the vibration at 187 cm⁻¹ (kinetic energy 60% As, 22% Ca and 18% In), 2.01 from that at 159 cm⁻¹ (64% As and 34% In) and 0.91 from that at 196 cm⁻¹ (88% Ca and 11% In). The polar vibrations' mean frequency, weighted by what each adds and taken over inverse squares, is 179 cm⁻¹.", "Optical vibrations at Γ, without the longitudinal shift, in cm⁻¹: 58 (×2), 132* (×2), 133, 159*, 178 (×2), 187* (×2), 196*, 216. Those marked * are infrared-active. The lowest optical vibration's kinetic energy is 74% In and 26% As, and the highest one's 69% In and 31% As. With the field that a long polar wave brings, the highest frequency in any direction is 233 cm⁻¹, and that vibration's kinetic energy is 59% As, 23% Ca and 18% In.", "The remaining notes are on the crystal's structure and ground state.", "In r²SCAN+rVV10, a gap as narrow as this crystal's is often half the real one, or less."]}, "run_times": {"this_property": ["r²SCAN+rVV10 finite-difference Γ-point phonons with their ground state (5 atoms, 392 k-points): 23 s on 16 vCPUs (Intel Xeon).", "r²SCAN DFPT permittivity and Born charges with their ground state (5 atoms, 392 k-points, further k-points of its own for the field's response): 67 s on 16 vCPUs (Intel Xeon).", "Together these used 24 vCPU-minutes."]}}